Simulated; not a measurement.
{"formula": "La6ScTe8", "space_group": "R-3", "property": "band gap", "method": {"name": "HSE06, without phonons or spin–orbit coupling", "program": "dft", "known_error": "In our tests HSE06 left no gap in two magnets that are measured to have one of about 1 eV or more."}, "notes": ["The calculation keeps the crystal's symmetry, so it could miss a gap that needs orbitals or charges to order, or atoms to pair.", "The remaining notes are on the crystal's structure and ground state.", "r²SCAN+rVV10 can give a metal moments that are too large, or that the real one lacks, and can choose the wrong order."], "structure": {"cell": {"a": 9.449, "c": 19.276}, "sites": [["La", "18f", -0.0018, 0.385, 0.9196], ["Sc", "3a", 0, 0, 0], ["Te", "6c", 0, 0, 0.3285], ["Te", "18f", 0.0041, 0.2634, 0.0876]], "relaxed_in": "r²SCAN+rVV10", "starting_structure": "a calculated one from the Alexandria database"}, "values": {"band_gap_eV": 0.0, "sizes_of_the_largest_moments_within_atomic_spheres_μB": {"Sc": 0.46}}, "ground_state": {"method": "r²SCAN+rVV10", "program": "dft", "energy_above_hull_meV_per_atom": 86, "band_gap_eV": 0.0, "band_gap_with_spin_orbit_eV": 0.0, "magnetic_order": "antiferromagnetic"}, "notes_on_the_results": {"notes": ["The bands touch, cross or nearly do, so any gap is under 0.05 eV.", "The band edges aren't followed once the gap has closed, so how far the bands overlap or have crossed is unknown."]}, "run_times": {"this_property": ["HSE06 single point with band energies (30 atoms, 2×2×2 k-mesh, bands at 3 k-points, spin-polarised): 2.4 min on 32 vCPUs (Intel Xeon)."]}}